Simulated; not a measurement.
{"series": "5 layers of InSe", "what_changes": "the stacking", "about": "These values are gathered from the members' own records, and the series may have further members that aren't given here. A pair of members is compared in the methods that have both. The methods disagree on it if two put it in opposite orders, each by more than any stated margin, and it's otherwise too close to tell if one is within that margin. Signs are counted likewise. A percentage is null where the mean size is within the margin. Agreement between methods doesn't show that they're right.", "quantities": [{"quantity": "the potential's step, in mV", "methods_and_checks": ["Plane-wave PAW DFT in VASP, for free-standing layers with static nuclei, each in its method's own structure. Any values in HSE06 or the RPA are instead single points on the r²SCAN+rVV10 structures. Each layer's type of structure is assumed, and it may never have been made in that form. A stacking's letters are its planes' sites from the bottom, with capitals for the anions and a space between layers. A step is the electrostatic potential in the vacuum above less that below. r²SCAN+rVV10's steps are 10% off measured ones in bilayers and 20% in thicker stacks, for BN and dichalcogenides. It puts MoS₂'s above those of WS₂, MoSe₂ and WSe₂, where the one study of all four puts it lowest. Binding energies and gaps weren't checked against measurements. "], "members": [{"member": "AbbA BccB AbbA BccB AbbA", "r²SCAN+rVV10": 0.0, "LDA": 0.0, "HSE06-D3(BJ)": 0.0}, {"member": "AbbA BccB AbbA BccB CaaC", "note": "Its own record lists a doubt.", "r²SCAN+rVV10": -1.3, "LDA": -21.9}, {"member": "AbbA BccB AbbA CaaC AbbA", "r²SCAN+rVV10": -0.5, "LDA": -2.8, "HSE06-D3(BJ)": -0.6}, {"member": "AbbA BccB CaaC AbbA BccB", "note": "Its own record lists a doubt.", "r²SCAN+rVV10": -1.9, "LDA": -41.3}, {"member": "AbbA BccB CaaC AbbA CaaC", "note": "Its own record lists a doubt.", "r²SCAN+rVV10": -0.8, "LDA": -19.4}, {"member": "AbbA BccB CaaC BccB AbbA", "r²SCAN+rVV10": 0.0, "LDA": 0.0, "HSE06-D3(BJ)": 0.0}, {"member": "AbbA BccB CaaC BccB CaaC", "note": "Its own record lists a doubt.", "r²SCAN+rVV10": -1.1, "LDA": -22.1}, {"member": "AbbA CaaC AbbA BccB CaaC", "note": "Its own record lists a doubt.", "r²SCAN+rVV10": -1.0, "LDA": -19.1}, {"member": "AbbA CaaC AbbA CaaC AbbA", "r²SCAN+rVV10": 0.0, "LDA": 0.0, "HSE06-D3(BJ)": 0.0}, {"member": "AbbA CaaC BccB CaaC AbbA", "r²SCAN+rVV10": 0.0, "LDA": 0.0, "HSE06-D3(BJ)": 0.0}], "agreement": {"margin": 2.0, "all methods": {"on_each_member's_sign": {"agree": 0, "disagree": 0, "too_close_to_tell": 10}, "on_each_pair's_order": {"agree": 0, "disagree": 0, "too_close_to_tell": 45}}, "LDA against r²SCAN+rVV10": {"on_each_member's_sign": {"agree": 0, "disagree": 0, "too_close_to_tell": 10}, "on_each_pair's_order": {"agree": 0, "disagree": 0, "too_close_to_tell": 45}, "mean_difference": -12.0, "mean_absolute_difference_as_percent_of_the_mean_size": null, "mean_absolute_difference_in_changes_between_members_as_percent_of_their_mean_size": null}, "HSE06-D3(BJ) against r²SCAN+rVV10": {"on_each_member's_sign": {"agree": 0, "disagree": 0, "too_close_to_tell": 5}, "on_each_pair's_order": {"agree": 0, "disagree": 0, "too_close_to_tell": 10}, "mean_difference": -0.02, "mean_absolute_difference_as_percent_of_the_mean_size": null, "mean_absolute_difference_in_changes_between_members_as_percent_of_their_mean_size": null}}}, {"quantity": "the binding energy per interface, in meV/Å²"}, {"quantity": "the gap, in eV", "methods_and_checks": ["Plane-wave PAW DFT in VASP, for free-standing layers with static nuclei, each in its method's own structure. Any values in HSE06 or the RPA are instead single points on the r²SCAN+rVV10 structures. Each layer's type of structure is assumed, and it may never have been made in that form. A stacking's letters are its planes' sites from the bottom, with capitals for the anions and a space between layers. A step is the electrostatic potential in the vacuum above less that below. r²SCAN+rVV10's steps are 10% off measured ones in bilayers and 20% in thicker stacks, for BN and dichalcogenides. It puts MoS₂'s above those of WS₂, MoSe₂ and WSe₂, where the one study of all four puts it lowest. Binding energies and gaps weren't checked against measurements. "], "members": [{"member": "AbbA BccB AbbA BccB AbbA", "r²SCAN+rVV10": 1.096, "LDA": 0.586, "HSE06": 1.427}, {"member": "AbbA BccB AbbA BccB CaaC", "note": "Its own record lists a doubt.", "r²SCAN+rVV10": 1.096, "LDA": 0.593, "HSE06": 1.426}, {"member": "AbbA BccB AbbA CaaC AbbA", "r²SCAN+rVV10": 1.096, "LDA": 0.59, "HSE06": 1.426}, {"member": "AbbA BccB CaaC AbbA BccB", "note": "Its own record lists a doubt.", "r²SCAN+rVV10": 1.095, "LDA": 0.592, "HSE06": 1.425}, {"member": "AbbA BccB CaaC AbbA CaaC", "note": "Its own record lists a doubt.", "r²SCAN+rVV10": 1.094, "LDA": 0.584, "HSE06": 1.424}, {"member": "AbbA BccB CaaC BccB AbbA", "r²SCAN+rVV10": 1.096, "LDA": 0.581, "HSE06": 1.426}, {"member": "AbbA BccB CaaC BccB CaaC", "note": "Its own record lists a doubt.", "r²SCAN+rVV10": 1.097, "LDA": 0.588, "HSE06": 1.427}, {"member": "AbbA CaaC AbbA BccB CaaC", "note": "Its own record lists a doubt.", "r²SCAN+rVV10": 1.096, "LDA": 0.597, "HSE06": 1.426}, {"member": "AbbA CaaC AbbA CaaC AbbA", "r²SCAN+rVV10": 1.098, "LDA": 0.594, "HSE06": 1.428}, {"member": "AbbA CaaC BccB CaaC AbbA", "r²SCAN+rVV10": 1.099, "LDA": 0.599, "HSE06": 1.428}], "agreement": {"margin": 0.01, "all methods": {"on_each_member's_sign": {"agree": 10, "disagree": 0}, "on_each_pair's_order": {"agree": 0, "disagree": 0, "too_close_to_tell": 45}}, "LDA against r²SCAN+rVV10": {"on_each_member's_sign": {"agree": 10, "disagree": 0}, "on_each_pair's_order": {"agree": 0, "disagree": 0, "too_close_to_tell": 45}, "mean_difference": -0.506, "mean_absolute_difference_as_percent_of_the_mean_size": 46.1, "mean_absolute_difference_in_changes_between_members_as_percent_of_their_mean_size": null}, "HSE06 against r²SCAN+rVV10": {"on_each_member's_sign": {"agree": 10, "disagree": 0}, "on_each_pair's_order": {"agree": 0, "disagree": 0, "too_close_to_tell": 45}, "mean_difference": 0.33, "mean_absolute_difference_as_percent_of_the_mean_size": 30.1, "mean_absolute_difference_in_changes_between_members_as_percent_of_their_mean_size": null}}}]}